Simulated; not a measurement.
{"formula": "Rh5IrAl6", "space_group": "Cmmm", "property": "Bader charges", "method": {"name": "r²SCAN, with Bader's analysis of the density", "program": "our DFT code", "known_error": "In our tests on over 100 crystals, our DFT code's and VASP's mean charges of an element differed by 0.01 e in the median, and by about 0.3 e at most, in perchlorates, where our DFT code's match a calculation with all the electrons."}, "notes": ["Sites are numbered by element in the order of the structure's list, and are given only where an element's atoms differ by 0.05 e or more.", "A Bader charge is not an oxidation state: in a salt it's usually smaller, and in an alloy it also counts how the atoms share the space.", "Our own script averages the atoms' charges, and gives any maximum of the density on a bond between two like atoms of a non-metal or metalloid to those atoms.", "Electrons between the atoms, as in an electride, count as an atom's unless the density has a maximum there.", "The values leave out spin–orbit coupling."], "values": {"mean_charges_e": {"Rh": -2.01, "Ir": -2.76, "Al": 2.14}, "charges_of_unlike_sites_e": {"Rh1": -1.94, "Rh2": -2.12, "Rh3": -1.94}, "mean_basin_volumes_Å3": {"Rh": 21.1, "Ir": 24.6, "Al": 4.8}}, "structure": {"cell": {"a": 4.218, "b": 12.652, "c": 5.955}, "sites": [["Rh", "2a", 0, 0, 0], ["Rh", "4i", 0, 0.3332, 0], ["Rh", "4j", 0, 0.3332, 0.5], ["Ir", "2d", 0, 0, 0.5], ["Al", "4l", 0, 0.5, 0.2491], ["Al", "8n", 0, 0.167, 0.2494]], "relaxed_in": "r²SCAN", "starting_structure": "a calculated one from the Alexandria database"}, "ground_state": {"method": "r²SCAN", "program": "our DFT code", "energy_above_hull_meV_per_atom": 2, "magnetic_order": "none"}, "run_times": {"this_property": ["Our DFT code, r²SCAN single point with Bader charges (12 atoms, 540 k-points): 37 s on 4 vCPUs (AMD EPYC)."]}}